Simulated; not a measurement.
{"material": "amorphous Si₅₈Mg₄₂ oxide", "nominal_atomic_percent": {"Mg": 16.28, "O": 61.24, "Si": 22.48}, "how_its_cells_were_made": "The learned potential PET-MAD-S 1.6 cooled 6 melts of about 98 atoms (starting temperature 3600 to 4200 K) at 78 to 93 K/ps, with its pressure corrected to DFT's, to 45% of their starting temperature, and then to 300 K in a few ps. VASP, in r²SCAN+rVV10 without spin, then relaxed each glass's atoms and volume at 0 K. Springs kept the hot anions from pairing. So fast a quench leaves more disorder than a real glass has, and the composition may really crystallise or unmix.", "cell": "Number 2 of 6. One cell's values scatter about the glass's.", "atoms_in_the_cell": {"Mg": 16, "O": 60, "Si": 22}, "structure": {"method": "A learned potential's quench, last relaxed in r²SCAN+rVV10 by our DFT code.", "cubic_cell_side_angstrom": 10.854, "positions_angstrom": {"Mg": [[7.95, 1.72, 7.49], [0.06, 3.51, 7.87], [5.35, 5.0, 0.31], [9.8, 1.68, 10.51], [6.53, 7.92, 2.32], [2.7, 9.67, 9.46], [2.43, 6.38, 9.37], [3.13, 7.33, 1.52], [6.38, 9.96, 9.48], [3.29, 3.45, 5.59], [2.54, 0.82, 7.2], [8.72, 4.03, 1.11], [1.43, 2.53, 2.95], [6.08, 4.07, 6.66], [4.85, 2.56, 2.03], [6.76, 6.64, 5.61]], "O": [[5.33, 4.42, 2.22], [4.87, 4.39, 4.83], [6.75, 10.57, 5.05], [10.78, 1.41, 4.03], [6.92, 3.25, 8.37], [3.36, 5.86, 3.17], [4.13, 4.15, 7.27], [1.94, 3.88, 4.24], [5.07, 2.58, 0.11], [10.31, 5.21, 0.39], [1.5, 6.34, 5.07], [7.71, 4.92, 5.69], [2.75, 3.87, 9.68], [9.68, 9.97, 4.76], [9.39, 3.7, 4.08], [6.78, 2.19, 5.91], [5.46, 8.7, 6.41], [0.27, 0.43, 6.53], [0.73, 5.57, 2.69], [9.8, 7.13, 9.37], [9.39, 2.88, 6.63], [3.08, 8.38, 5.36], [7.12, 10.45, 7.69], [1.42, 8.14, 9.23], [3.46, 1.45, 5.47], [0.22, 7.51, 7.0], [8.08, 1.45, 3.62], [3.35, 9.91, 7.54], [7.87, 8.41, 5.85], [1.55, 3.64, 1.18], [5.74, 7.97, 9.28], [10.09, 9.46, 8.31], [1.9, 2.88, 7.3], [0.73, 5.29, 8.82], [10.33, 5.12, 6.14], [2.26, 8.39, 2.79], [0.4, 2.71, 9.89], [9.54, 1.05, 8.66], [2.69, 1.53, 0.0], [4.72, 10.84, 9.99], [3.18, 1.75, 2.82], [3.95, 10.22, 3.79], [9.91, 7.3, 4.68], [3.9, 1.87, 8.56], [8.11, 8.47, 3.16], [5.89, 6.62, 3.79], [4.44, 5.79, 9.59], [5.49, 1.48, 3.64], [7.26, 4.92, 10.73], [5.19, 6.92, 1.11], [1.32, 0.2, 8.82], [2.0, 6.14, 0.44], [1.47, 10.26, 4.47], [8.23, 2.67, 10.62], [9.15, 4.52, 8.98], [3.72, 7.29, 7.69], [6.34, 9.12, 0.57], [9.87, 2.49, 1.87], [3.61, 8.49, 10.79], [6.11, 6.08, 7.37]], "Si": [[0.95, 5.21, 1.14], [0.05, 6.59, 5.73], [5.18, 8.14, 0.01], [5.1, 6.67, 8.42], [1.91, 5.43, 3.82], [10.73, 0.08, 8.13], [2.67, 9.22, 4.03], [3.19, 3.31, 8.21], [8.9, 8.56, 4.51], [7.73, 3.84, 9.6], [3.84, 8.63, 6.74], [4.95, 5.32, 3.53], [1.82, 2.86, 10.58], [0.1, 0.04, 4.97], [6.8, 9.61, 6.35], [9.09, 4.14, 5.66], [10.21, 5.58, 9.58], [4.23, 1.48, 10.14], [3.93, 0.96, 4.01], [0.01, 8.05, 8.51], [9.46, 2.23, 3.41], [6.79, 1.28, 4.62]]}}, "density": {"method": "The volume that VASP's r²SCAN+rVV10 gave after the learned potential's quench.", "known_error": "It was 4% from the measured density (root mean square) in 45 oxide glasses and dense films.", "g_per_cm3": 2.55}, "thermal_conductivity": {"method": "Calculated by the harmonic theory of Allen and Feldman, in r²SCAN+rVV10 without spin, by our plane-wave PAW DFT code. That relaxed the cell's atoms again at its volume, to 0.003 eV/Å, and found its force constants by perturbation theory, at 500 eV and Γ. They were interpolated to 4×4×4 wavevectors, with the long-ranged forces of the Born charges. A mode's diffusivity sums its couplings to the others by the heat flux, and we gave that sum's delta function a Gaussian's standard deviation of 1.4 meV, which is four spacings of the lower half of the modes. The modes have Bose–Einstein statistics, and the structure is frozen at every temperature. Anharmonicity, the long free paths of sound waves, any electrons' heat and a film's interfaces are left out.", "known_error": "It usually reads low, and it failed its check on films. For about 55 bulk oxide glasses at room temperature, it gave a median 0.8 of the measured value, and 0.65 to 1.1 for eight in ten. About a quarter of those were measured as diffusivities, which we multiplied by our own heat capacities. For 19 oxide and nitride films the median was 0.8 too, but that range was 0.5 to 1.6, and it predicted the changes between one laboratory's films no better than assuming none. In–Zn and In–Ga–Zn oxides read 0.45 to 0.75, and no oxide of Hf or Zr could be checked. Other temperatures are nearly unchecked, and the cold values can be much lower still, as Si₃N₄'s was at 100 K.", "at_300_k_w_per_m_k": 0.933, "along_x_y_and_z_at_300_k_w_per_m_k": [0.911, 0.923, 0.964], "by_temperature_w_per_m_k": {"100 K": 0.453, "150 K": 0.647, "200 K": 0.778, "250 K": 0.868, "300 K": 0.933, "400 K": 1.02, "500 K": 1.07, "600 K": 1.1}}, "dielectric_response": {"method": "Perturbation theory in r²SCAN+rVV10 by our DFT code, on a shifted 2×2×2 mesh, with the ions' part from the harmonic modes at Γ. One soft mode can dominate that part in a cell.", "known_error": "These weren't themselves checked against measurements. In 356 oxide cells both constants were a median 2% above those of a method in VASP, whose static constant erred by about 25% against measured oxides. That one was 1.6 to 1.8 times too high for five of nine films with much La or Zr, and only 0.4 to 0.6 of the four highest measured constants, those of Nb₂O₅, SrTa₂O₆, LaLuO₃ and a bismuth borate.", "electronic_dielectric_constant": 2.4, "static_dielectric_constant": 6.66, "mean_born_charges_e": {"Mg": 2.02, "O": -1.65, "Si": 3.03}}, "run_times": ["r²SCAN+rVV10 relaxation, perturbation theory with a field and Allen–Feldman sums in our DFT code (98 atoms): 371 s on 16 vCPUs (AMD EPYC)."]}